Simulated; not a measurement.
{"formula": "Li3CeSb2", "space_group": "P-3m1", "property": "dielectric response", "method": {"name": "r²SCAN finite displacements for the vibrations and the Born charges, by forces and Berry phases, and HSE06 perturbation theory for the electronic permittivity, at 0 K, in its magnetic order and averaged over that order's domains", "program": "dft", "known_error": "In our tests of this method on magnetic insulators in which HSE06 gave a value, most of them with a U, the electronic permittivity was typically 5% from the measured one (12 crystals, whose mean errors reached 10%), and the static one typically 7% (15, many measured at room temperature, whose mean errors reached 21%)."}, "notes": ["Perturbation theory here doesn't take r²SCAN with spin, so the electronic permittivity is HSE06's, on the same structure.", "The indices and the reflectance, at normal incidence, hold well below the gap and above the vibrations, and the polarisability is by Clausius and Mossotti's relation. A single permittivity is a mean over directions, and the single index and the reflectance follow from the mean electronic permittivity. The principal indices are listed lowest first, and the birefringence is their spread.", "Tensors have x along a and y in the plane of a and b, and a Born tensor is that of the atom at its site's listed position, with a row for each direction of the field. An element's sites are numbered in the structure's order.", "The listed frequencies are harmonic, at Γ and transverse, with each degenerate set given once. Stability away from Γ wasn't calculated.", "The values leave out spin–orbit coupling.", "The remaining notes are on the crystal's structure and ground state.", "r²SCAN leaves the 4f electron of trivalent Ce at the Fermi level, which can make an insulator a metal. A partly filled 4f shell has several states in r²SCAN, and a calculation can end in one that is up to 0.1 eV per atom above the lowest.", "In our tests on intermetallic compounds and pnictides of trivalent Ce, HSE06 narrowed the gap in over a third, and widened it in most others. So the gap in r²SCAN can be too wide as well as too narrow.", "r²SCAN can choose the wrong magnetic order, or give one to a crystal that really has none."], "caution": "Some of these results are doubtful; see the notes after them.", "structure": {"cell": {"a": 4.619, "c": 7.419}, "sites": [["Li", "1a", 0, 0, 0], ["Li", "2d", "1/3", "2/3", 0.1426], ["Ce", "1b", 0, 0, 0.5], ["Sb", "2d", "1/3", "2/3", 0.7562]], "relaxed_in": "r²SCAN", "starting_structure": "a calculated one from the Materials Project"}, "values": {"static_permittivity": 24.6, "electronic_permittivity": 12.4, "ionic_permittivity": 12.1, "refractive_index": 3.53, "principal_refractive_indices": [3.518, 3.518, 3.55], "birefringence": 0.032, "reflectance_below_the_gap": 0.312, "electronic_polarisability_Å3_per_formula_unit": 25.9, "static_permittivity_tensor": [[23.6, 0, 0], [0, 23.6, 0], [0, 0, 26.5]], "electronic_permittivity_tensor": [[12.4, 0, 0], [0, 12.4, 0], [0, 0, 12.6]], "born_charges_e": [{"site": "Li1", "mean": 1.52, "tensor": [[1.44, 0, 0], [0, 1.44, 0], [0, 0, 1.68]]}, {"site": "Li2", "mean": 0.82, "tensor": [[0.7, 0, 0], [0, 0.7, 0], [0, 0, 1.06]]}, {"site": "Ce", "mean": 3.7, "tensor": [[4.07, 0, 0], [0, 4.07, 0], [0, 0, 2.96]]}, {"site": "Sb", "mean": -3.43, "tensor": [[-3.46, 0, 0], [0, -3.46, 0], [0, 0, -3.39]]}], "infrared_active_frequencies_cm-1": [103, 115, 192, 236, 296, 373], "permittivity_that_each_adds": [3.85, 3.8, 3.55, 0.22, 0.63, 0.06], "other_optical_frequencies_cm-1": [88, 120, 280, 356], "highest_polar_longitudinal_frequency_cm-1": 375}, "ground_state": {"method": "r²SCAN", "program": "dft", "energy_above_hull_meV_per_atom": 0, "magnetic_order": "antiferromagnetic"}, "notes_on_the_results": {"notes": ["Of the 12.1 that the ions add to the mean permittivity, 3.85 comes from the vibration at 103 cm⁻¹ (kinetic energy 65% Ce and 32% Sb), 3.80 from that at 115 cm⁻¹ (54% Ce and 37% Sb) and 3.55 from that at 192 cm⁻¹ (94% Li). The polar vibrations' mean frequency, weighted by what each adds and taken over inverse squares, is 127 cm⁻¹.", "The lowest optical vibration's kinetic energy is 97% Sb, and the highest one's 98% Li.", "Where the gap without exact exchange is narrow or closed, as it is here, HSE06's electronic permittivity can be far off.", "The structure's symmetry forbids piezoelectricity.", "A comparison in PBEsol, with a U of 4 eV on Ce, on the crystal relaxed again, gave no result. In PBEsol+U the crystal has no gap, so it screens a steady field completely. That relaxation, and any run in PBEsol with phonons or Berry phases, count in this record's times, but not in its values."]}, "run_times": {"this_property": ["r²SCAN finite-difference Γ-point phonons with their ground state (12 atoms, 144 k-points, spin-polarised): 23 min on 16 vCPUs (AMD EPYC).", "r²SCAN single point with Berry-phase polarisation, 13 runs (12 atoms, 200 k-points, spin-polarised): 69 s to 3.5 min each on 16 vCPUs (AMD EPYC), summing to 31 min.", "HSE06 single point (12 atoms, 32 k-points, spin-polarised): 7.6 min on 16 vCPUs (AMD EPYC).", "HSE06 DFPT permittivity and Born charges with their ground state (12 atoms, 32 k-points, 600-point non-uniform k-mesh for the field's response in a reduced basis, 12-point k-mesh for the exact exchange in that response, spin-polarised): 72 min on 32 vCPUs (Intel Xeon).", "PBEsol+U single point, 4 runs (12 atoms, spin-polarised): from 10 s (24 k-points, light settings) to 4.5 min (36 k-points) on 4 vCPUs (AMD EPYC), summing to 6.5 min.", "PBEsol+U single point (12 atoms, 320 k-points, spin-polarised): 32 s on 16 vCPUs (AMD EPYC).", "PBEsol+U search for the lowest filling of the orbitals, 2 runs (12 atoms, 8 k-points, spin-polarised, light settings): 12 to 60 s each on 4 vCPUs (AMD EPYC).", "PBEsol+U relaxation (12 atoms, 144 k-points, spin-polarised, 6 steps): 58 s on 16 vCPUs (AMD EPYC).", "PBEsol+U single point with band energies, 2 runs (12 atoms, 320 k-points, spin-polarised): 27 s (bands at 34 k-points) and 42 s (bands at 252 k-points) on 16 vCPUs (AMD EPYC).", "Together these used 56 vCPU-hours."]}}